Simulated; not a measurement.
{"film": "hydrogenated amorphous carbon (a-C:H) with 36% H", "guest": "Fe", "charge": "0", "method": "Plane-wave PAW DFT in our DFT code, at Γ, in fixed periodic cells with one added atom of the guest. Many starts were proposed by a learned potential, and r²SCAN found every structure here, with a cutoff of 330 eV, coarse grids and a held total spin. Energies are single points at those structures, with a free spin and the program's search for lower electronic states, in r²SCAN, r²SCAN+rVV10 and PBEsol at 570 eV, and in HSE06 and DD-PBE0 at 510 eV. (The cutoffs are smooth, and the program's warnings quote their upper ends, 10% higher.) Another method may prefer another site, spin or path than r²SCAN's. DD-PBE0 is PBE0 with 1/ε∞ of exact exchange, here 0.27. A full shell with a wide gap was tested for a magnetic state only in r²SCAN. There is no spin–orbit coupling, and no thermal or zero-point term. A cell's highest filled and lowest empty Kohn–Sham levels are given where they lie at the guest, shifted for its images, which can put them outside the gap.", "cells": "The film is modelled by 5 periodic cells, with no surface, which were chosen from 12 for a low energy and a wide gap. Each was built from chosen groups, with no dangling bond, by Wooten, Winer and Weaire's bond switching on our own rough springs, at a chosen 1.75 g/cm³, so its chemistry is assumed, and a deposited film has more defects. The learned potential PET-MAD-S 1.6 then relaxed each, with or without a brief anneal, and kept whichever of 20 or more local disturbances lowered it, and r²SCAN+rVV10 relaxed it to zero stress. This record uses 2 of them.", "check_against_measurements": "This film and charge haven't been checked. In the method's main check, which it missed, singly charged ions' barriers in SiO₂ and As₂Se₃ were about a quarter too low. Six looser comparisons were from 56% too low to 31% too high, and four disputed or doubtful measurements were missed by factors of 2 to 9.", "known_errors": "Cells' barriers scatter by a median 21% of their mean. A missed chain leaves a barrier too high, and a missed site too low. Searched twice as hard from another seed, 11 barriers under 2.8 eV moved by a mean of 7% (37% at worst). Higher ones are usually too high: 11 moved by a mean of 12% (39% at worst), mostly downwards. The RPA, at r²SCAN's structures, differed from 113 full shells' barriers by a mean of 4%, and VASP's r²SCAN from 14 barriers by 1%. In cells four times as large, 9 barriers at charge +1 moved by a mean of 1.4%, and 3 other saddles weren't found again. Real films have rarer and deeper traps, and other defects, than a few small cells do.", "film_alone": {"atoms_in_a_cell": {"C": 96, "H": 54}, "density_g_per_cm3": 1.75, "r²SCAN_permittivity_at_Γ_as_a_median_of_three_cells": {"static": 3.82, "optical": 3.73}, "gap_at_Γ_eV": {"r²SCAN": 2.42, "r²SCAN+rVV10": 2.41, "PBEsol": 2.22, "HSE06": 3.15, "DD-PBE0": 4.03}}, "definitions": "A cell's barrier is the highest top on the lowest chain of hops found that takes the guest from its lowest site to a site at least 10 Å away, and counts from the lowest site. The search, in r²SCAN, pulled the guest from the low sites in many directions, ran elastic bands between some of them, converged the saddles that mattered, and relaxed to both sides of each. The other methods were run only at the first site and r²SCAN's one or two highest tops, so they can miss their own highest. It's that atom's own barrier, with no field and no other defect. The charge is the whole cell's, and the barrier has no correction for its images. The film's strain energy is that of its atoms as they stand, with the guest taken away, over the untouched film. Its lasting change compares the last site with the first, each emptied and relaxed. Two of the film's atoms count as bonded up to 0.33 Å over their covalent radii's sum, unless both are Si, Ge, B or P and they share two or more N, O or C neighbours. A bond is listed as broken or made only if their distance also changes by over 0.5 Å, and a metal's contacts with metals, Si or Ge aren't listed.", "this_charge's_mean_energy_over_the_stablest_at_mid-gap_eV": {"r²SCAN": 0.0, "HSE06": 0.0}, "mean_barrier_eV": {"r²SCAN": 2.5, "r²SCAN+rVV10": 2.5, "PBEsol": 2.85, "HSE06": 2.58, "DD-PBE0": 2.59}, "methods_spread_percent_of_r²SCAN's": 14, "methods_agree_on_the_cells'_order": true, "rates": {"about": "log₁₀ of the rate a second of such a move, from each method's mean barrier, with an assumed prefactor of 10¹³ a second, no field, and the film and the charge unchanged. An error of 0.2 eV is 1.5 powers of ten at 400 °C.", "100 °C": {"r²SCAN": -20.8, "r²SCAN+rVV10": -20.8, "PBEsol": -25.5, "HSE06": -21.8, "DD-PBE0": -22.0, "r²SCAN's_slowest_and_fastest_cells": [-21.6, -19.9]}, "400 °C": {"r²SCAN": -5.7, "r²SCAN+rVV10": -5.7, "PBEsol": -8.3, "HSE06": -6.3, "DD-PBE0": -6.4, "r²SCAN's_slowest_and_fastest_cells": [-6.2, -5.2]}}, "by_cell": {"cell 1": {"search": "11 paths that a learned potential proposed, 203 pulls (6 of them drawing together atoms of the film that had lost a bond) and 17 bands met 110 sites and 34 converged saddles, in 11,119 force calls, of which the last 3,584 gained little or nothing.", "barrier_eV": {"r²SCAN": 2.44, "r²SCAN+rVV10": 2.41, "PBEsol": 2.79, "HSE06": 2.57, "DD-PBE0": 2.57}, "r²SCAN": {"lowest_site": {"film's_bonds_changed": {"broken": {"C–C": 1}}, "neighbours_Å": "C 2.04, C 2.05, C 2.06, C 2.08, C 2.17, H 2.21, C 2.32", "guest's_Bader_charge_e": 0.9, "cell's_moment_μB": 2.0, "guest's_Hirshfeld_moment_μB": 2.24, "highest_filled_level": {"over_the_film's_valence_edge_eV": 0.53, "share_on_the_guest": 0.65}, "lowest_empty_level": {"over_the_film's_valence_edge_eV": 2.06, "share_on_the_guest": 0.28}, "film's_strain_energy_eV": 2.52, "atoms_within_3.6_Å_of_the_guest_xyz": "C 1.52 1.31 0.32; C 1.54 0.30 1.32; C -0.73 0.97 -1.66; C 0.34 0.20 2.04; C -0.87 -1.55 1.25; H 1.82 -1.04 -0.70; C -0.22 -2.29 0.29; H 0.85 2.12 0.59; H -1.78 0.65 -1.63; H -0.26 1.05 2.38; H -0.29 0.55 -2.57; H -2.52 0.76 0.62; C 0.05 -1.22 2.45; C 2.23 -1.73 0.05; H -0.72 -2.68 -0.59; C -2.26 -1.21 1.44; C 2.38 -0.96 1.45; C 1.17 -2.67 0.69; C -0.62 2.46 -1.66; C -2.88 -0.04 1.25; H 2.36 1.32 -1.66; C 1.36 -1.99 2.09; C 2.57 1.76 -0.68; H -2.16 2.83 -0.28"}, "highest_top": {"distance_from_the_lowest_site_Å": 7.7, "film's_bonds_changed_since_then": {"made": {"C–C": 1}}, "neighbours_Å": "H 1.57, C 2.00, C 2.01, C 2.03", "guest's_Bader_charge_e": 0.73, "cell's_moment_μB": 2.0, "guest's_Hirshfeld_moment_μB": 2.17, "highest_filled_level": {"over_the_film's_valence_edge_eV": 1.24, "share_on_the_guest": 0.69}, "film's_strain_energy_eV": 1.94, "atoms_within_3.6_Å_of_the_guest_xyz": "H -0.41 -1.27 0.83; C 1.79 0.65 -0.61; C 0.06 -0.51 -1.94; C 1.12 1.69 0.08; C 0.11 -0.97 1.94; H -0.08 -1.52 -1.58; H -1.51 0.49 1.90; C 1.51 -0.05 -1.98; H 0.61 2.49 -0.47; H 2.66 0.25 -0.09; C -1.02 -0.17 2.63; C -0.93 -0.04 -2.77; H -1.10 -2.60 -0.77; C 1.37 -0.39 2.57; C 1.61 2.01 1.49; H 2.44 -1.54 -0.76; H 1.15 -2.85 -0.45; C 1.60 0.93 2.55; H -0.65 2.97 0.90; C 2.38 -1.36 -1.83; C -0.06 -2.40 2.49; H -2.62 2.11 0.91; H 0.13 -3.15 1.72"}, "hops": [{"top_eV": 2.4, "neighbours_at_the_top_Å": "H 1.98, C 1.99, C 2.11, C 2.12", "next_site_eV": 1.34, "neighbours_there_Å": "C 1.97, C 2.01, C 2.02, C 2.03, H 2.08", "guest_moves_Å": 4.0, "film's_largest_move_Å": 1.9, "lesser_sites_passed": 1}, {"top_eV": 1.94, "neighbours_at_the_top_Å": "C 1.97, C 2.01, C 2.01, C 2.03, H 2.08", "next_site_eV": 0.08, "neighbours_there_Å": "C 1.97, C 2.01, C 2.01, C 2.02, H 2.08", "guest_moves_Å": 0.0, "film's_largest_move_Å": 2.0, "lesser_sites_passed": 1}, {"top_eV": 2.09, "neighbours_at_the_top_Å": "H 1.53, C 1.93, H 1.96, C 2.00, C 2.02, H 2.22", "next_site_eV": 1.74, "neighbours_there_Å": "H 1.56, C 1.95, C 2.06, C 2.10, C 2.15", "guest_moves_Å": 4.0, "film's_largest_move_Å": 1.6, "lesser_sites_passed": 1}, {"top_eV": 2.44, "neighbours_at_the_top_Å": "H 1.57, C 2.00, C 2.01, C 2.03", "next_site_eV": 1.45, "neighbours_there_Å": "C 1.98, C 1.99, C 2.08, C 2.16, C 2.32", "guest_moves_Å": 1.9, "film's_largest_move_Å": 1.5}, {"top_eV": 1.78, "neighbours_at_the_top_Å": "C 1.96, C 1.99, C 2.12, H 2.17, C 2.18", "next_site_eV": 1.2, "neighbours_there_Å": "H 1.96, C 2.00, C 2.06, C 2.07, C 2.15, C 2.18", "guest_moves_Å": 0.4, "film's_largest_move_Å": 2.8, "lesser_sites_passed": 1}, {"top_eV": 2.31, "neighbours_at_the_top_Å": "H 1.70, C 1.92, H 1.98, H 2.03, C 2.06", "next_site_eV": 1.02, "neighbours_there_Å": "H 1.55, C 2.03, C 2.03, C 2.08, C 2.09, C 2.26", "guest_moves_Å": 2.7, "film's_largest_move_Å": 1.6, "lesser_sites_passed": 2}], "film's_bonds_changed_at_the_end": {"broken": {"C–H": 1}, "made": {"C–C": 1}}, "lasting_change_in_the_film_eV": 0.0}}, "cell 2": {"search": "6 paths that a learned potential proposed, 177 pulls and 12 bands met 99 sites and 28 converged saddles, in 8,652 force calls, of which the last 3,889 gained little or nothing.", "barrier_eV": {"r²SCAN": 2.56, "r²SCAN+rVV10": 2.6, "PBEsol": 2.9, "HSE06": 2.6, "DD-PBE0": 2.6}, "r²SCAN": {"lowest_site": {"film's_bonds_changed": "none", "neighbours_Å": "C 1.97, C 2.01, C 2.06, C 2.14, H 2.19, C 2.20, H 2.22", "guest's_Bader_charge_e": 0.89, "cell's_moment_μB": 2.0, "guest's_Hirshfeld_moment_μB": 2.3, "highest_filled_level": {"over_the_film's_valence_edge_eV": 0.72, "share_on_the_guest": 0.56}, "film's_strain_energy_eV": 0.98, "atoms_within_3.6_Å_of_the_guest_xyz": "C -1.74 -0.62 -0.67; C -0.66 1.75 -0.75; C 0.77 1.74 -0.79; C -0.97 -1.81 -0.60; H 2.17 -0.26 -0.08; C -0.52 -0.25 2.12; H 0.42 -0.26 -2.16; H 0.38 -1.94 1.30; C -1.05 2.10 0.61; H -1.99 -0.23 -1.65; C 0.45 0.66 2.52; H -1.31 1.73 -1.61; C -2.06 0.17 1.81; H 1.27 1.72 -1.75; C -2.70 -0.41 0.45; C 0.07 2.49 1.29; C -0.20 -1.80 2.21; C 1.27 2.59 0.33; C 0.60 -1.26 -2.59; C -0.42 -2.20 -1.94; C 3.05 -0.21 0.59; C -2.24 1.70 1.46; C -1.51 -2.92 0.41; C 2.05 -1.57 -2.17; C 2.86 0.80 1.68; C 1.89 0.39 2.82; H -3.06 -1.39 0.68; C 0.23 2.17 2.76; C -1.53 -2.54 1.97; H 3.19 -1.21 1.02"}, "highest_top": {"distance_from_the_lowest_site_Å": 2.2, "film's_bonds_changed_since_then": {"broken": {"C–C": 1}}, "neighbours_Å": "C 1.82, C 1.88, C 2.12, H 2.14, C 2.36", "guest's_Bader_charge_e": 0.81, "cell's_moment_μB": 2.0, "guest's_Hirshfeld_moment_μB": 2.0, "highest_filled_level": {"over_the_film's_valence_edge_eV": 0.89, "share_on_the_guest": 0.65}, "film's_strain_energy_eV": 3.65, "atoms_within_3.6_Å_of_the_guest_xyz": "C 1.59 -0.66 -0.59; C -1.17 0.32 -1.44; C -1.84 -0.78 -0.72; H 1.28 1.09 1.33; H -1.43 1.33 -1.11; C -2.21 -0.50 0.69; H 1.92 -1.55 -0.04; C 2.46 0.35 -0.77; H -0.64 -0.47 2.65; H 0.53 -2.12 1.74; H 2.19 1.20 -1.41; C -2.75 0.73 0.83; H -2.79 1.35 -0.03; C -1.01 0.32 -2.93; C -2.04 -1.97 -1.31; H 0.18 3.10 -0.39; C 2.15 1.12 2.01; C -0.31 3.17 0.57; H -0.06 0.79 -3.20; H 2.27 0.11 2.44; C -1.51 -2.72 1.57; C -2.54 -1.59 1.78"}, "hops": [{"top_eV": 2.0, "neighbours_at_the_top_Å": "C 2.00, C 2.02, C 2.02, C 2.06, C 2.11, C 2.13", "next_site_eV": 1.66, "neighbours_there_Å": "C 1.97, C 2.00, C 2.08, C 2.13, C 2.15, C 2.27", "guest_moves_Å": 1.2, "film's_largest_move_Å": 1.7}, {"top_eV": 2.56, "neighbours_at_the_top_Å": "C 1.82, C 1.88, C 2.12, H 2.14, C 2.36", "next_site_eV": 1.04, "neighbours_there_Å": "C 1.94, C 1.98, C 2.00, C 2.12, C 2.52", "guest_moves_Å": 3.1, "film's_largest_move_Å": 2.0}, {"top_eV": 2.2, "neighbours_at_the_top_Å": "C 1.96, C 1.98, C 2.03", "next_site_eV": 1.38, "neighbours_there_Å": "C 2.01, H 2.03, C 2.12", "guest_moves_Å": 2.0, "film's_largest_move_Å": 1.7, "lesser_sites_passed": 2}, {"top_eV": 2.08, "neighbours_at_the_top_Å": "H 1.59, C 2.02, C 2.21", "next_site_eV": 1.66, "neighbours_there_Å": "H 1.56, C 2.05, C 2.06", "guest_moves_Å": 1.2, "film's_largest_move_Å": 1.5}, {"top_eV": 2.16, "neighbours_at_the_top_Å": "H 1.61, H 1.90, C 1.94", "next_site_eV": 1.92, "neighbours_there_Å": "H 1.61, H 1.98, C 1.98, H 2.03, C 2.14", "guest_moves_Å": 2.9, "film's_largest_move_Å": 3.2, "lesser_sites_passed": 1}, {"top_eV": 1.99, "neighbours_at_the_top_Å": "H 1.61, C 2.02, H 2.12, C 2.20", "next_site_eV": 1.29, "neighbours_there_Å": "H 1.62, C 2.07, C 2.16, C 2.16, C 2.21", "guest_moves_Å": 2.4, "film's_largest_move_Å": 1.4}], "film's_bonds_changed_at_the_end": {"broken": {"C–H": 1}}, "lasting_change_in_the_film_eV": 0.43}}}, "run_times": ["further relaxations at one charge, in r²SCAN at the searches' cutoff, in our DFT code, 2 runs (151 atoms): 191 to 196 s each on one H100.", "a stretch of the search for hops, in r²SCAN at the searches' cutoff, in our DFT code, 4 runs (151 atoms): 1,097 to 1,628 s each on one H100.", "searches for saddles and their ends with a learned potential, and not DFT, 4 runs (151 atoms): 501 to 600 s each on one shared H100.", "saddles from proposed paths, in r²SCAN at the searches' cutoff, in our DFT code, 2 runs (151 atoms): 318 to 523 s each on one H100.", "single points in r²SCAN, with the search for lower states, in our DFT code, 7 runs (150 to 151 atoms): 52 to 668 s each on 8 vCPUs (AMD EPYC 9755).", "single points in r²SCAN, then r²SCAN+rVV10, then PBEsol, with the search for lower states, in our DFT code, 5 runs (151 atoms): 157 to 206 s each on 8 vCPUs (AMD EPYC 9755).", "single points in HSE06, then DD-PBE0, with the search for lower states, in our DFT code, 5 runs (151 atoms): 31 to 39 s each on one H100.", "relaxations of the film with the guest taken out, in r²SCAN at the searches' cutoff, in our DFT code, 2 runs (150 atoms): 160 to 221 s each on 4 vCPUs (AMD EPYC 9755).", "bands that could complete a lower chain, in r²SCAN at the searches' cutoff, in our DFT code (151 atoms): 70 s on one H100."]}